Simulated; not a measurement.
{"formula": "K4GeSe4", "space_group": "P-43n", "property": "point defect", "of": {"defect": "Br on Se's site", "site": ["Se", "24i", 0.0984, 0.3472, 0.614]}, "method": {"name": "r²SCAN+rVV10 supercell at one k-point, searched from several starting structures in PBEsol, corrected for its size, and set against HSE06's band edges", "program": "VASP 6.6.1, with our DFT code for the band edges and the permittivity, and pydefect 0.10.1 for the correction"}, "notes": ["Charges from +1 to −1 were calculated, in a supercell of 72 atoms whose images lie 13.2 Å apart. There, at one mean-value k-point, away from Γ, VASP relaxed eleven defect structures with PBEsol, and then, with r²SCAN+rVV10, the best at each charge that the defect held. A relaxation stops, often at its first step in the second functional, once it is predicted to gain under 4 meV more in the first or 8 meV in the second, and that gain is counted. One that runs out of steps may have up to 50 meV left. The size correction (after Kumagai and Oba) uses a static permittivity of 6.6. Of two sites it is on the one that is lowest at a charge of +1, by 0.01 eV in PBEsol. Its other charges were started only there, and on another site its levels may differ.", "The remaining notes are on the crystal's structure and ground state.", "The gap in r²SCAN+rVV10 is typically 20 to 30% too narrow, by our tests."], "caution": "Some of these results are doubtful; see the notes after them.", "values": {"host_band_gap_eV": 3.23, "stable_charges": [1, 0, -1], "transition_levels": [{"charges": "+1/0", "above_valence_band_eV": 1.62, "below_conduction_band_eV": 1.61}, {"charges": "0/-1", "above_valence_band_eV": 2.23, "below_conduction_band_eV": 1.0}], "formation_energy_with_fermi_level_at_valence_band_top_eV": {"+1": -0.27, "0": 1.35, "-1": 3.58}, "formation_energy_with_fermi_level_in_mid_gap_eV": 1.35, "growth_for_these_energies": {"favours_the_defect": "most", "chemical_potentials_from_elements_at_0_K_eV": {"Br": -1.83, "Se": -0.41}, "in_equilibrium_with": ["solid K₃GeSe₃ from the Materials Project", "solid KBr from the Materials Project"]}, "unpaired_electrons": {"+1": 0, "0": 1, "-1": 0}, "capture_of_a_carrier": {"charge_before": 0, "captures": "hole", "zero_phonon_line_eV": 1.62, "relaxation_energy_eV": 0.86, "mean_phonon_energy_meV": 19, "huang_rhys_factor": 44.8, "classical_barrier_to_nonradiative_capture_eV": 0.17, "emission_peak_if_radiative_eV": 0.76, "emission_width_at_300_K_eV": 0.51}}, "structure": {"cell": {"a": 13.19}, "sites": [["K", "8e", 0.1498, 0.1498, 0.1498], ["K", "24i", 0.089, 0.3507, 0.8677], ["Ge", "2a", 0, 0, 0], ["Ge", "6c", 0.25, 0.5, 0], ["Se", "8e", 0.3969, 0.3969, 0.3969], ["Se", "24i", 0.0984, 0.3472, 0.614]], "relaxed_in": "r²SCAN+rVV10", "starting_structure": "a calculated one from the Materials Project"}, "ground_state": {"method": "r²SCAN+rVV10", "program": "our DFT code", "energy_above_hull_meV_per_atom": 0, "magnetic_order": "none"}, "notes_on_the_results": {"notes": ["Aligned by the mean electrostatic potential, HSE06's valence-band top lies 0.35 eV below r²SCAN+rVV10's, and its conduction-band bottom 0.26 eV above r²SCAN+rVV10's, whose gap is 2.62 eV with the supercell's settings. Unless it is said below, a deep level stays put while those edges move, so its depth changes by that edge's shift.", "At a charge of +1, it has 1 Ge at 2.62 Å and 6 K at 3.32 to 3.59 Å, where Se had 1 Ge at 2.36 Å and 6 K at 3.27 to 3.47 Å. At a charge of 0, with one unpaired electron and 54% of the atoms' spin on one Ge and one Se, it has 1 Ge at 3.10 Å and 6 K at 3.17 to 3.57 Å, where Se had 1 Ge at 2.36 Å and 6 K at 3.27 to 3.47 Å, and lies 0.5 Å off the site. At a charge of −1, it has 4 K at 3.05 to 3.40 Å and 1 Ge at 3.34 Å, where Se had 1 Ge at 2.36 Å and 5 K at 3.27 to 3.47 Å (of which 1 K is now 3.79 Å away), and lies 0.9 Å off the site.", "At a charge of 0 the defect can capture a hole from the valence-band top, which frees 1.62 eV. The atoms then move, by 7.6 amu^½ Å in mass-weighted distance, and give 0.86 eV to phonons, so the emission peaks at 0.76 eV. Of that relaxation, 0.15 eV is the correction for the cell's size, mostly for the ions' polarisation beyond it. The motion and its forces are only those within the cell. By the forces that set off that motion, the phonons' mean energy is 19 meV, and so the Huang–Rhys factor is 45. That makes the band 0.30 eV wide at half its height in the cold, and 0.51 eV at 300 K. The two states' parabolas cross 0.17 eV up, which is the classical barrier to capture without light. Any error in HSE06's gap passes into these energies. Stiff modes rule the phonons' mean energy, so the Huang–Rhys factor is a lower bound. The hole is taken from its band's edge, though by this method it first traps itself in this crystal, by 0.50 eV, which would lower the zero-phonon line by as much. In our tests in GaN, this method's emission peaks were 0.15 to 0.9 eV too low.", "Br₂ is taken as no richer than at 1000 K and 1 bar, and all else is at 0 K. With the Fermi level less than 0.27 eV above the valence-band top its energy is below zero, so it would form until it had pushed the Fermi level back.", "Only the nearest neighbours are listed, so longer bonds may be left out. HSE06 often makes so wide a gap too narrow, by a few tenths of an eV or, in the widest, by over 2 eV, so levels may lie further from one edge or both than is given, and one just inside the true gap may be missed. The edges' error also passes into the formation energies of charged states, and of those with a shallow or localised carrier."], "on_the_method": {"known_error": "Twenty donors' levels were 0.15 eV from measured ones on average, but the seven deeper than 0.1 eV were 0.4 off and the worst 1.4; formation energies were 0.5 eV off for Schottky and Frenkel pairs, nearly all in halides, and a like calculation of neutral oxygen vacancies was 0.8 eV off."}}, "run_times": {"this_property": ["Our DFT code, r²SCAN single point (72 atoms, 4 k-points): 59 s on 4 vCPUs (Intel Xeon).", "Our DFT code, r²SCAN single point (72 atoms, 3×3×3 k-mesh): 55 s on 16 vCPUs (Intel Xeon).", "Our DFT code, r²SCAN single point with band energies, 4 runs (72 atoms): from 40 s (4 k-points, bands at 7 k-points) to 63 s (4 k-points, bands at 6 k-points) on 16 vCPUs (Intel Xeon), summing to 3.5 min.", "Our DFT code, HSE06 single point with band energies (72 atoms, 4 k-points, bands at 1 k-point): 46 min on 32 vCPUs (Intel Xeon).", "Our DFT code, r²SCAN DFPT Γ-point phonons, permittivity and Born charges with their ground state (72 atoms, 2×2×2 k-mesh, 4×4×4 k-mesh for the field's response in a reduced basis): 2.3 h on 32 vCPUs (Intel Xeon).", "pydefect, finite-size charge corrections, 12 runs: 2 to 5 s each on 4 vCPUs (Intel Xeon), summing to 39 s.", "Its runs, timed or not, include those on the perfect crystal, and any on an element, but not those behind its hull of competing phases."]}}